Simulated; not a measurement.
{"formula": "SrTe3S6", "space_group": "Cmc2_1", "property": "electric field gradients and quadrupole couplings", "method": {"name": "r²SCAN+rVV10", "program": "dft", "known_error": "In our tests on 74 crystals, 83 quadrupole couplings of various elements lay typically 10% from the measured ones, and within 25% four times in five, though small ones can be far off."}, "notes": ["The gradients are for atoms at rest. Vzz is the tensor's principal value of largest size. A coupling is the size of eQVzz/h, for the isotope's tabulated quadrupole moment Q (Stone, IAEA, INDC(NDS)-0833, 2021). A site's number counts its element's sites in the structure's order.", "Spin–orbit coupling is left out, which can move the gradients at and beside Te. In our tests it moved some heavy elements' by next to nothing, and Bi's in Bi₂Se₃ by over half.", "The remaining notes are on the crystal's structure and ground state.", "Without spin–orbit coupling, a narrow gap in r²SCAN+rVV10 of a compound of Sb, Te, Hg or Tl can be too wide as well as too narrow."], "caution": "Some of these results are doubtful; see the notes after them.", "structure": {"cell": {"a": 10.188, "b": 14.487, "c": 7.084}, "sites": [["Sr", "4a", 0, 0.2288, 0], ["Te", "4a", 0, 0.0536, 0.398], ["Te", "8b", 0.1713, 0.4249, 0.6768], ["S", "4a", 0, 0.3159, 0.5465], ["S", "4a", 0, 0.4327, 0.9666], ["S", "8b", 0.1728, 0.0688, 0.8665], ["S", "8b", 0.2078, 0.1954, 0.3229]], "relaxed_in": "r²SCAN+rVV10", "starting_structure": "a calculated one from the Alexandria database"}, "values": {"sites": {"Sr": {"Vzz_1e21_V_per_m2": -3.5, "asymmetry": 0.98, "isotope": "87Sr", "quadrupole_coupling_size_MHz": 25.8, "highest_NQR_line_MHz": 3.95}, "Te1": {"Vzz_1e21_V_per_m2": -120, "asymmetry": 0.1}, "Te2": {"Vzz_1e21_V_per_m2": -21.0, "asymmetry": 0.1}, "S1": {"Vzz_1e21_V_per_m2": -18.3, "asymmetry": 0.26, "Vzz_axis": "at 87° to its shortest bond (to Te)", "isotope": "33S", "quadrupole_coupling_size_MHz": 30.7, "highest_NQR_line_MHz": 15.5}, "S2": {"Vzz_1e21_V_per_m2": -10.7, "asymmetry": 0.01, "Vzz_axis": "towards a neighbouring Sr", "isotope": "33S", "quadrupole_coupling_size_MHz": 17.9, "highest_NQR_line_MHz": 8.97}, "S3": {"Vzz_1e21_V_per_m2": 11.0, "asymmetry": 0.49, "Vzz_axis": "at 18° to its shortest bond (to Te)", "isotope": "33S", "quadrupole_coupling_size_MHz": 18.5, "highest_NQR_line_MHz": 9.64}, "S4": {"Vzz_1e21_V_per_m2": 18.2, "asymmetry": 0.46, "Vzz_axis": "towards a neighbouring Te", "isotope": "33S", "quadrupole_coupling_size_MHz": 30.6, "highest_NQR_line_MHz": 15.8}}}, "ground_state": {"method": "r²SCAN+rVV10", "program": "dft", "energy_above_hull_meV_per_atom": 79, "magnetic_order": "none"}, "notes_on_the_results": {"notes": ["By Löwdin's projections, S1's p orbital along the axis of Vzz holds 1.82 electrons, and the two across it 1.33 each on average; S3's p orbital along the axis of Vzz holds 1.32 electrons, and the two across it 1.62 each on average; S4's p orbital along the axis of Vzz holds 1.20 electrons, and the two across it 1.70 each on average. These counts move charge from anions to cations, so they compare only between sites with like neighbours, and to about 0.03 electron. In our tests such counts followed large changes of a gradient, but not always those of about 10%.", "Where the asymmetry is near 1, Vzz's sign and axis say little."]}, "run_times": {"this_property": ["r²SCAN+rVV10 single point with electric field gradients (20 atoms, 90 k-points): 21 s on 16 vCPUs (AMD EPYC).", "r²SCAN+rVV10 single point (20 atoms, 90 k-points): 25 s on 16 vCPUs (AMD EPYC).", "Together these used 12 vCPU-minutes."]}}